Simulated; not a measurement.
{"material": "amorphous SiO₂/largely crystalline HfO₂ with an oxide layer of 75% Zr and 25% Ti", "family": "dipole layers between amorphous silica and largely crystalline hafnia", "design": {"dopant": "Zr", "codopant": "Ti", "share": 25}, "added_cations_1e14_per_cm2": {"Ti": 1.81, "Zr": 5.44}, "method": "Learned potentials made this structure. NEP89 quenched the two films, and PET-MAD relaxed them, and then, with every mass set to 25 u, melted the middle of the stack at 5000 K, held it at 3200 K for 4.5 ps, cooled it to 1400 K in 9 ps and then to 100 K, and relaxed it. r²SCAN at 500 eV (PAW, Γ point, dipole correction) then relaxed it for up to 12 steps, towards 0.12 eV/Å. Atoms tagged 0 stayed where the potentials put them, and those tagged 2 moved as one body. The undoped stacks' and crystalline oxides' values were calculated beforehand in the DFT code, with the same PAW files. A threshold shift is the vacuum step of a blank, which is the same stack with a layer of HfO₂, less this stack's.", "check_against_measurements": "This method missed its check: for six elements, differences between mean shifts were 0.32 V off, where 0.25 was allowed and predicting no change gives 0.44. That supports a large change's direction, and not its size. The other quantities are unchecked. Measured with Ti alone, in other stacks: about +0.25 V for 1 nm of its oxide (Maeng et al., Applied Physics Letters 96, 082905, 2010). No measured shift was compared for Zr.", "limits": "There is no silicon channel, gate metal or fixed charge, and the layer was put at the interface by hand. The potentials have no explicit long-range electrostatics. PET-MAD's energies favour large dipoles more than r²SCAN's do, so it probably exaggerates differences between layers. The slab's free faces can set its gap. The melt's height is fixed by an assumed volume for each oxide, which the added thickness mostly repeats.", "note": "This is one small glass. Its step scatters from glass to glass by 0.6 to 1.2 V, depending on the layer, so only the mean of many is a prediction. A state's shares are as the DFT code divides it among the atoms, and another division would give other shares.", "zero_of_the_shifts": "The blank only adds HfO₂ to HfO₂, which should shift nothing, yet its vacuum step lies 0.26 ± 0.05 V from that of the stack with no layer, for an unknown cause. So the zero of these shifts is unsure by about that much, and those from the blank were mostly more negative than the measured ones. This layer's mean shift is negative from the blank and positive from the stack with no layer, so the calculation doesn't show which way it moves a threshold.", "threshold_shift_of_all_cells_V": {"mean": -0.047, "standard_error": 0.061, "cells": 127, "mean_from_the_stack_with_no_layer": 0.218}, "r2SCAN": {"vacuum_step_hafnia_less_silica_eV": -1.332, "slab_gap_eV": 3.749, "highest_filled_state_shares": {"O": 0.94, "Si": 0.0, "Hf": 0.02, "Ti": 0.02, "Zr": 0.01}, "lowest_empty_state_shares": {"O": 0.2, "Si": 0.0, "Hf": 0.01, "Ti": 0.71, "Zr": 0.06}, "threshold_shift_V": 0.364, "largest_force_left_eV_per_angstrom": 0.097, "dopants": {"Ti": {"effective_coordination_number": 4.41, "oxygen_bond_angstrom": 1.876, "share_of_its_oxygens_on_Si": 0.22, "share_of_its_oxygens_on_Hf": 0.22}, "Zr": {"effective_coordination_number": 5.24, "oxygen_bond_angstrom": 2.08, "share_of_its_oxygens_on_Si": 0.48, "share_of_its_oxygens_on_Hf": 0.45}}, "Si_O_Si_bridges": 41, "oxygens_on_one_Si": 14, "O_O_bonds": 0}, "structure_from_the_learned_potentials": {"cell_angstrom": [10.5, 10.5, 29.0], "elements": "O O O Si O O Si O O Si Si Si O O Si Si O Si O Si O Si Si Si O O Si O Si O O O Si Si O O Si O O Si O O Si O O O O O O O O O O Si O Si Si O O Si O O O O O O O O Si O O O O Hf Hf O O O O O O O O Hf Hf O O Hf O O O Hf O O O O Hf Hf O O O O Hf O Hf O O O Hf O Hf Hf O O O O O Hf Hf Hf O O O Hf Hf O O Hf O Hf O O O Hf O Hf O O O O Hf O Hf O O Ti O O O O Zr Ti O Zr O O Zr O O O O Zr Zr O O Zr O O", "tags": "011011110011110001000010000011011101011110111101000011001110011110001010212112212221211212111111112222111222212212111221122122111222221121122211111111111111111111111111", "positions_angstrom": [[9.99, 1.163, 5.252], [5.935, 9.469, 10.441], [2.608, 8.976, 12.804], [6.334, 0.602, 7.042], [9.925, 7.989, 9.245], [8.686, 10.194, 10.33], [8.929, 7.156, 10.306], [0.872, 10.374, 10.767], [8.33, 4.993, 7.745], [7.31, 4.896, 9.009], [0.507, 2.668, 9.1], [4.578, 8.866, 9.767], [9.888, 2.017, 10.145], [0.511, 4.268, 9.544], [10.016, 8.405, 7.633], [2.273, 7.023, 6.862], [2.165, 5.665, 5.964], [9.161, 8.065, 13.221], [5.89, 4.426, 8.328], [10.462, 2.546, 6.041], [2.137, 4.033, 8.034], [7.879, 7.685, 5.819], [2.442, 4.816, 12.182], [8.198, 4.75, 6.128], [9.816, 9.944, 7.132], [5.176, 10.099, 6.49], [4.969, 8.501, 6.712], [7.59, 0.715, 6.024], [8.248, 10.36, 16.662], [10.049, 9.369, 13.515], [8.616, 7.689, 7.256], [3.153, 3.498, 12.825], [9.993, 5.432, 12.437], [9.914, 0.55, 10.977], [2.608, 6.528, 8.387], [7.591, 6.428, 9.671], [9.007, 10.452, 5.807], [0.876, 4.593, 12.522], [2.739, 4.978, 10.578], [7.101, 0.035, 10.03], [3.112, 1.206, 11.52], [3.49, 7.952, 6.268], [3.554, 7.728, 12.391], [10.077, 6.704, 13.435], [6.839, 1.394, 10.822], [7.057, 2.617, 13.383], [8.546, 9.016, 5.055], [8.721, 4.469, 12.805], [6.987, 0.029, 8.407], [0.841, 7.789, 6.911], [8.214, 6.169, 5.285], [1.482, 3.083, 5.681], [4.041, 7.766, 10.845], [2.98, 1.875, 12.977], [6.249, 7.796, 5.974], [5.566, 3.624, 6.929], [1.948, 5.126, 9.191], [4.662, 7.977, 13.578], [1.861, 1.773, 9.351], [2.477, 4.132, 6.449], [10.492, 2.224, 7.624], [7.692, 3.893, 10.174], [3.82, 8.105, 15.949], [3.345, 9.968, 9.599], [2.977, 6.235, 12.756], [5.664, 2.043, 7.242], [4.088, 3.887, 6.301], [4.992, 8.235, 8.301], [2.314, 0.53, 10.3], [6.736, 4.058, 5.881], [9.902, 6.011, 10.928], [9.41, 3.754, 5.698], [3.57, 0.401, 21.931], [8.981, 0.347, 19.844], [2.158, 5.658, 22.416], [10.118, 5.797, 19.841], [0.035, 1.697, 16.25], [8.779, 2.159, 23.895], [8.781, 9.155, 23.897], [5.768, 3.542, 15.215], [1.043, 0.408, 22.131], [6.294, 3.909, 22.131], [0.721, 9.159, 23.942], [6.298, 5.74, 18.762], [10.075, 0.407, 23.523], [7.684, 2.047, 20.283], [2.695, 9.13, 20.36], [2.159, 9.158, 22.416], [10.396, 7.062, 17.168], [8.78, 5.659, 23.898], [5.614, 1.798, 16.848], [9.164, 3.818, 19.708], [2.337, 2.269, 20.196], [4.815, 5.569, 20.166], [2.155, 7.515, 18.304], [7.971, 0.741, 15.338], [3.529, 7.308, 19.839], [6.415, 2.267, 18.576], [8.822, 7.402, 21.938], [3.529, 9.156, 23.889], [8.823, 0.403, 21.94], [0.72, 2.159, 23.944], [0.92, 9.011, 17.502], [4.806, 2.085, 19.749], [1.014, 5.725, 18.392], [6.295, 0.41, 22.13], [3.569, 3.905, 21.933], [1.041, 3.908, 22.128], [4.822, 7.408, 23.518], [2.278, 5.66, 20.221], [7.41, 9.159, 22.424], [2.157, 2.159, 22.415], [7.566, 5.751, 20.353], [5.968, 2.158, 23.944], [5.137, 4.065, 18.177], [7.757, 9.165, 20.328], [10.452, 4.009, 18.081], [4.822, 0.407, 23.516], [10.075, 3.907, 23.522], [1.104, 2.253, 17.749], [10.148, 1.972, 19.507], [1.044, 7.407, 22.13], [6.296, 7.409, 22.132], [3.666, 3.89, 19.801], [4.822, 3.908, 23.517], [5.969, 5.658, 23.945], [9.726, 9.698, 16.471], [5.326, 8.852, 17.093], [7.977, 0.735, 18.052], [7.409, 2.159, 22.422], [3.527, 2.156, 23.886], [3.529, 5.659, 23.887], [0.722, 5.657, 23.942], [10.074, 7.407, 23.522], [5.277, 10.104, 15.411], [8.889, 7.495, 19.826], [3.571, 7.404, 21.931], [5.15, 7.495, 18.678], [10.079, 9.14, 19.187], [8.82, 3.906, 21.94], [7.41, 5.659, 22.424], [5.969, 9.16, 23.944], [3.319, 0.454, 19.689], [7.601, 3.937, 18.473], [6.095, 6.797, 16.347], [7.143, 4.453, 14.225], [8.553, 7.986, 11.689], [4.598, 10.121, 18.443], [1.64, 1.319, 13.701], [2.741, 2.215, 16.556], [3.439, 9.622, 14.566], [4.848, 6.599, 14.98], [9.489, 1.206, 12.413], [8.374, 7.054, 16.173], [3.706, 5.322, 15.523], [7.896, 6.932, 18.213], [8.122, 2.676, 11.674], [6.015, 5.712, 13.764], [4.18, 1.228, 13.886], [2.526, 4.253, 18.089], [8.083, 7.958, 14.423], [4.09, 3.599, 16.461], [6.068, 1.475, 14.884], [7.331, 9.049, 16.866], [1.643, 9.74, 15.636], [0.121, 0.427, 14.649], [1.702, 0.269, 18.352], [8.182, 5.201, 15.532]]}, "structure_after_r2SCAN": {"cell_angstrom": [10.5, 10.5, 29.0], "elements": "O O O Si O O Si O O Si Si Si O O Si Si O Si O Si O Si Si Si O O Si O Si O O O Si Si O O Si O O Si O O Si O O O O O O O O O O Si O Si Si O O Si O O O O O O O O Si O O O O Hf Hf O O O O O O O O Hf Hf O O Hf O O O Hf O O O O Hf Hf O O O O Hf O Hf O O O Hf O Hf Hf O O O O O Hf Hf Hf O O O Hf Hf O O Hf O Hf O O O Hf O Hf O O O O Hf O Hf O O Ti O O O O Zr Ti O Zr O O Zr O O O O Zr Zr O O Zr O O", "tags": "011011110011110001000010000011011101011110111101000011001110011110001010212112212221211212111111112222111222212212111221122122111222221121122211111111111111111111111111", "positions_angstrom": [[9.99, 1.163, 5.252], [5.981, 9.466, 10.446], [2.668, 9.002, 12.697], [6.334, 0.602, 7.042], [9.937, 7.997, 9.233], [8.743, 10.208, 10.31], [8.95, 7.149, 10.275], [0.952, 10.383, 10.724], [8.33, 4.993, 7.745], [7.31, 4.896, 9.009], [0.556, 2.678, 9.074], [4.628, 8.882, 9.749], [9.959, 2.014, 10.14], [0.553, 4.262, 9.574], [10.016, 8.405, 7.633], [2.273, 7.023, 6.862], [2.165, 5.665, 5.964], [9.181, 8.106, 13.137], [5.89, 4.426, 8.328], [10.462, 2.546, 6.041], [2.137, 4.033, 8.034], [7.879, 7.685, 5.819], [2.519, 4.865, 12.164], [8.198, 4.75, 6.128], [9.816, 9.944, 7.132], [5.176, 10.099, 6.49], [4.969, 8.501, 6.712], [7.59, 0.715, 6.024], [8.316, 10.403, 16.469], [10.133, 9.369, 13.361], [8.616, 7.689, 7.256], [3.24, 3.551, 12.794], [10.056, 5.46, 12.409], [9.991, 0.536, 10.953], [2.608, 6.528, 8.387], [7.602, 6.417, 9.674], [9.007, 10.452, 5.807], [0.959, 4.664, 12.528], [2.796, 4.997, 10.559], [7.145, 0.032, 10.025], [3.184, 1.303, 11.404], [3.49, 7.952, 6.268], [3.623, 7.757, 12.311], [10.053, 6.722, 13.424], [6.898, 1.387, 10.822], [7.12, 2.66, 13.262], [8.546, 9.016, 5.055], [8.814, 4.456, 12.726], [6.987, 0.029, 8.407], [0.841, 7.789, 6.911], [8.214, 6.169, 5.285], [1.482, 3.083, 5.681], [4.086, 7.744, 10.769], [3.039, 1.93, 12.876], [6.249, 7.796, 5.974], [5.566, 3.624, 6.929], [1.974, 5.134, 9.193], [4.765, 8.047, 13.446], [1.902, 1.763, 9.257], [2.477, 4.132, 6.449], [10.492, 2.224, 7.624], [7.727, 3.879, 10.137], [3.893, 8.165, 15.81], [3.411, 9.99, 9.563], [3.067, 6.276, 12.731], [5.664, 2.043, 7.242], [4.088, 3.887, 6.301], [4.992, 8.235, 8.301], [2.378, 0.556, 10.233], [6.736, 4.058, 5.881], [9.969, 6.047, 10.902], [9.41, 3.754, 5.698], [3.63, 0.469, 21.692], [9.048, 0.413, 19.614], [2.217, 5.726, 22.177], [10.183, 5.878, 19.608], [0.081, 1.792, 16.032], [8.838, 2.227, 23.657], [8.84, 9.223, 23.658], [5.806, 3.594, 15.023], [1.102, 0.476, 21.892], [6.353, 3.978, 21.892], [0.78, 9.227, 23.704], [6.345, 5.799, 18.533], [10.134, 0.476, 23.284], [7.742, 2.115, 20.057], [2.743, 9.198, 20.121], [2.218, 9.226, 22.178], [10.461, 7.13, 16.936], [8.839, 5.728, 23.659], [5.663, 1.852, 16.649], [9.213, 3.898, 19.472], [2.385, 2.34, 19.958], [4.863, 5.626, 19.931], [2.224, 7.576, 18.076], [8.034, 0.764, 15.135], [3.588, 7.377, 19.612], [6.469, 2.326, 18.369], [8.882, 7.47, 21.7], [3.588, 9.224, 23.65], [8.882, 0.472, 21.701], [0.78, 2.227, 23.705], [1.004, 9.083, 17.278], [4.855, 2.149, 19.533], [1.079, 5.79, 18.171], [6.354, 0.478, 21.892], [3.629, 3.973, 21.694], [1.101, 3.976, 21.889], [4.882, 7.476, 23.279], [2.334, 5.723, 19.984], [7.47, 9.227, 22.185], [2.216, 2.227, 22.177], [7.624, 5.814, 20.118], [6.028, 2.226, 23.705], [5.195, 4.11, 17.965], [7.815, 9.236, 20.092], [10.508, 4.083, 17.86], [4.881, 0.475, 23.278], [10.134, 3.976, 23.283], [1.154, 2.332, 17.526], [10.202, 2.044, 19.278], [1.103, 7.475, 21.891], [6.355, 7.478, 21.894], [3.717, 3.95, 19.571], [4.882, 3.976, 23.278], [6.028, 5.726, 23.706], [9.813, 9.799, 16.275], [5.422, 8.904, 16.926], [8.045, 0.813, 17.832], [7.468, 2.227, 22.184], [3.587, 2.224, 23.648], [3.589, 5.727, 23.649], [0.782, 5.725, 23.704], [10.134, 7.475, 23.283], [5.373, 10.136, 15.254], [8.95, 7.572, 19.596], [3.631, 7.472, 21.692], [5.247, 7.586, 18.527], [10.136, 9.208, 18.963], [8.879, 3.974, 21.701], [7.469, 5.727, 22.186], [6.028, 9.228, 23.705], [3.369, 0.519, 19.46], [7.658, 3.993, 18.244], [6.149, 6.826, 16.209], [7.192, 4.489, 14.093], [8.55, 7.987, 11.629], [4.671, 10.198, 18.236], [1.678, 1.4, 13.548], [2.797, 2.259, 16.34], [3.506, 9.673, 14.431], [4.925, 6.65, 14.825], [9.59, 1.202, 12.4], [8.474, 7.082, 15.997], [3.76, 5.396, 15.364], [7.979, 6.955, 17.996], [8.217, 2.678, 11.604], [6.084, 5.762, 13.604], [4.228, 1.249, 13.761], [2.581, 4.306, 17.857], [8.08, 8.076, 14.312], [4.13, 3.652, 16.259], [6.13, 1.499, 14.713], [7.431, 9.085, 16.729], [1.71, 9.805, 15.45], [0.126, 0.505, 14.446], [1.755, 0.346, 18.128], [8.234, 5.221, 15.395]]}, "run_times": ["melt and quench of 2 cells with the learned potential PET-MAD, 64 runs (168 atoms): 2,771 to 4,837 s each on 4 vCPUs (AMD EPYC, Intel Xeon).", "r²SCAN relaxation, 128 runs (168 atoms): 106 to 725 s each on 16 vCPUs (AMD EPYC, Intel Xeon).", "HSE06 single point, 4 runs (168 atoms): 511 to 561 s each on 16 vCPUs (AMD EPYC)."]}